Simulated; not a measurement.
{"formula": "Sr2Ag(PO4)2", "space_group": "C2/m", "property": "electronic permittivity and Born charges", "method": {"name": "HSE06 perturbation theory, with the ions held, on the structure from r²SCAN, in its magnetic order and averaged over that order's domains", "program": "dft", "known_error": "In our tests of HSE06 on 15 magnetic insulators, beside four in which it gave no value or didn't finish, the electronic permittivity was typically 6% from the measured one, and no crystal's mean error was much over 10%, except in two compounds of Eu, whose values were 20 and 51% too high, but no tested crystal had a moment on a 4d or 5d metal."}, "notes": ["The indices and the reflectance, at normal incidence, hold well below the gap and above the vibrations, and the polarisability is by Clausius and Mossotti's relation. A single permittivity is a mean over directions, and the single index and the reflectance follow from the mean electronic permittivity. The principal indices are listed lowest first, and the birefringence is their spread.", "Tensors have x along a and y in the plane of a and b, and a Born tensor is that of the atom at its site's listed position, with a row for each direction of the field. An element's sites are numbered in the structure's order.", "The structure's stability wasn't tested in HSE06.", "The remaining notes are on the crystal's structure and ground state.", "r²SCAN can choose the wrong magnetic order, or give one to a crystal that really has none."], "caution": "Some of these results are doubtful; see the notes after them.", "structure": {"cell": {"a": 11.746, "b": 5.24, "c": 6.52, "beta": 105.82}, "sites": [["Ag", "2a", 0, 0, 0], ["Sr", "4i", 0.33, 0, 0.2847], ["P", "4i", 0.3509, 0, 0.7846], ["O", "4i", 0.2286, 0, 0.6227], ["O", "4i", 0.4498, 0, 0.6754], ["O", "8j", 0.1424, 0.2636, 0.0667]], "relaxed_in": "r²SCAN", "starting_structure": "a calculated one, made by putting other elements into a structure from the Materials Project or the Crystallography Open Database and relaxing it with the learned potential PET-OMat"}, "values": {"electronic_permittivity": 3.06, "refractive_index": 1.75, "principal_refractive_indices": [1.592, 1.762, 1.882], "birefringence": 0.29, "reflectance_below_the_gap": 0.074, "electronic_polarisability_Å3_per_formula_unit": 18.8, "electronic_permittivity_tensor": [[2.97, 0, 0.25], [0, 3.54, 0], [0.25, 0, 2.68]], "born_charges_e": [{"site": "Ag", "mean": 2.0, "tensor": [[2.13, 0, 0.56], [0, 2.92, 0], [0.73, 0, 0.94]]}, {"site": "Sr", "mean": 2.51, "tensor": [[2.68, 0, -0.1], [0, 2.16, 0], [-0.08, 0, 2.68]]}, {"site": "P", "mean": 3.48, "tensor": [[2.52, 0, 0.72], [0, 4.45, 0], [-0.27, 0, 3.47]]}, {"site": "O1", "mean": -1.74, "tensor": [[-1.65, 0, -0.63], [0, -1.7, 0], [-0.32, 0, -1.87]]}, {"site": "O2", "mean": -1.63, "tensor": [[-2.0, 0, 0.14], [0, -1.16, 0], [0.4, 0, -1.74]]}, {"site": "O3", "mean": -1.81, "tensor": [[-1.31, -0.3, -0.2], [-0.26, -2.61, -0.74], [-0.05, -0.53, -1.51]]}]}, "ground_state": {"method": "r²SCAN", "program": "dft", "energy_above_hull_meV_per_atom": 4, "magnetic_order": "antiferromagnetic"}, "notes_on_the_results": {"notes": ["Where the gap without exact exchange is narrow or closed, as it is here, HSE06's electronic permittivity can be far off.", "The remaining notes are on the crystal's structure and ground state.", "Without a U, the gap in r²SCAN of a compound with moments on an open d shell can be several times too narrow."]}, "run_times": {"this_property": ["HSE06 single point (26 atoms, 24 k-points, spin-polarised): 53 s on 16 vCPUs (AMD EPYC).", "HSE06 DFPT permittivity and Born charges with their ground state (26 atoms, 24 k-points, further k-points of its own for the field's response, spin-polarised): 9.3 min on 32 vCPUs (AMD EPYC).", "Together these used 5.2 vCPU-hours."]}}